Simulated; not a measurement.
{"material": "Im-3m Cr(110) on Pmmn CuTe(001)", "family": "joints between two conductors", "design": {"substrate": "CuTe", "film": "Cr", "fit": 1}, "method": "One abrupt interface between two stoichiometric slabs in vacuum, at 0 K, with the film strained to the substrate. Indices are on the axes of each space group's standard setting. Each crystal was relaxed beforehand in r²SCAN+rVV10 in VASP. The learned potential PET-MAD ranked its faces and endings, and with D3 chose the arrangement, and but for magnetic metals and some other magnets set the film's thinning and inner displacements and each slab's far face, which DFT holds as they are. r²SCAN+rVV10 in our DFT code (PAW, 480 eV, dipole correction) relaxed up to 6 Å on each side of the interface, and the same atoms of each slab alone, for up to three pairs of endings. The values are those of the pair with the highest work of separation less the cost of its two cuts, which is the potential's less what the bare slabs gain in DFT.", "check_against_measurements": {"summary": "The works were compared with published values for 30 pairs. The 6 pairs of solid elements, whose values rest on estimated surface energies, were 0.27 J/m² off (root mean square), but the 24 of a metal on a carbide, nitride or boride, mostly measured as liquid drops and then raised by 28% (the median by which the solid metals' calculated surface energies exceed their liquids' measured surface tensions), were 1.3 J/m² too high on average, and their differences hardly beat predicting none (1.15 against 1.26 J/m²). The work functions of 41 faces, nearly all of elements, were 0.31 eV off, and 0.11 eV too low on average. Works between other compounds, and the distance, are unchecked. About a fifth of the library was added after this comparison: most of its magnets, ordered alloys and semimetals, every crystal of over 24 atoms, and those with Pr, Nd or a noble gas.", "properties": {"work of separation": {"bar": "missed, with an error in a change of 1.18 J/m², against a bar of 0.45 and 1.44 for predicting no change", "least_change_taken_as_resolved": "1.45 J/m²"}, "contact potential": {"bar": "missed, with an error in a change of 0.41 eV, against a bar of 0.30 and 0.82 for predicting no change", "least_change_taken_as_resolved": "0.45 eV"}}}, "warnings": ["r²SCAN makes chromium's moments several times too large, and its real order is a spin-density wave, so these values needn't be real chromium's.", "Chromium's calculated lattice constant is 2.3% over the measured one, so the strains aren't real chromium's.", "Nothing tests how far the two crystals would react in time, or whether this interface could be grown. Other faces, endings or oxygen contents can give very different values."], "substrate": {"formula": "CuTe", "space_group": "Pmmn", "lattice_lengths_A": [3.195, 3.984, 7.101], "face": "(001)", "cells_in_the_ending": 1, "outer_planes_before_relaxing": "Te, Cu at 1.7 Å, Cu at 2.2 Å", "on_the_relaxed_bare_face": "each element's outermost atom lies at a depth of 0.0 Å for Te and 1.7 Å for Cu", "bare_work_function_eV": 4.6}, "film": {"formula": "Cr", "space_group": "Im-3m", "lattice_lengths_A": [2.951, 2.951, 2.951], "face": "(110)", "cells_in_the_ending": 1, "outer_planes_before_relaxing": "Cr₂, Cr₂ at 2.1 Å", "space_group_note": "The group is that without the spins. The cell was relaxed in a magnetic order of lower symmetry.", "note": "The lattice lengths are the unstrained crystal's, and the bare levels the strained film's.", "bare_work_function_eV": 4.76}, "fit": "4 cells of Cr(110) on 4 of CuTe(001), with [1-11] along [110], in 50.9 Å² and 80 atoms; the film is strained by +4.9% and −1.5% in the plane and −1.9% along its normal", "values": {"work_of_separation_J_per_m2": 1.79, "shortest_distance_across_A": 2.64, "contact_potential_eV": 0.16}, "standard_errors": {}, "definitions": {"work_of_separation_J_per_m2": "The energy to part the interface into two relaxed slabs, with the film still strained.", "shortest_distance_across_A": "The shortest distance between an atom of the substrate and one of the film.", "contact_potential_eV": "The film's work function less the substrate's, on the bare faces that join."}, "search": ["the learned potential PET-MAD, with D3's dispersion, relaxed 32 placings, and has a work of separation of 2.54 J/m² for this one", "CuTe ends, before relaxing and in one cell of its face, in Te, Cu at 1.7 Å, Cu at 2.2 Å", "Cr ends, before relaxing and in one cell of its face, in Cr₂, Cr₂ at 2.1 Å", "the potential has no spin, and was given V in place of Cr", "in the search, magnetic Cr kept its bulk's structure throughout"], "other_endings": [], "bonding": "shortest distance across 2.64 Å (Cr–Te, the film's atom first); contacts within 1.17 times their covalent radii and 0.7 Å of both atoms' shortest: Cr–Te 23.6 per nm² at 2.64–2.92 Å", "magnetism": ["bulk Cr is antiferromagnetic, with 2.7 µB on Cr, which came lowest from 3 collinear starts in VASP's r²SCAN before it was relaxed, by 293 meV for each magnetic atom; longer and non-collinear orders weren't tried, and the real crystal's may differ", "in our DFT code's spheres, which differ from VASP's, its magnetic atoms nearest the interface have 2.7 to 3.0 µB on Cr, against 3.1 µB on Cr at the bare face; inside the slab they have 2.6 µB on Cr", "Cr's cells are counted as magnetic ones, and its slab's moments needn't cancel", "with spins started as in the bulk, the joined cell has 0.0 µB, and its parts 0.0"], "moments_of_the_structures_atoms_bohr_magnetons": [0.0, 0.0, 0.0, -0.0, 0.01, 0.01, -0.0, -0.01, -0.0, -0.0, -0.0, -0.0, 0.0, -0.01, 0.0, -0.02, -0.0, -0.0, -0.0, 0.0, -0.01, -0.01, 0.0, 0.01, 0.0, 0.0, 0.0, 0.0, -0.0, 0.01, -0.0, 0.02, 3.06, -3.06, 2.58, -2.58, 2.58, -2.58, 2.6, -2.6, 2.63, -2.5, 2.91, -2.82, 3.06, -3.06, 2.58, -2.58, 2.58, -2.58, 2.6, -2.61, 2.53, -2.63, 2.74, -2.95, 3.06, -3.06, 2.58, -2.58, 2.59, -2.58, 2.6, -2.6, 2.53, -2.53, 2.82, -2.91, 3.06, -3.06, 2.58, -2.58, 2.58, -2.59, 2.61, -2.6, 2.5, -2.53, 2.95, -2.74], "structure": {"cell_A": [[3.195, 3.984, 0.0], [-6.39, 7.969, 0.0], [0.0, 0.0, 38.4]], "symbols": "Te Cu Cu Te Te Cu Cu Te Te Cu Cu Te Te Cu Cu Te Te Cu Cu Te Te Cu Cu Te Te Cu Cu Te Te Cu Cu Te Cr Cr Cr Cr Cr Cr Cr Cr Cr Cr Cr Cr Cr Cr Cr Cr Cr Cr Cr Cr Cr Cr Cr Cr Cr Cr Cr Cr Cr Cr Cr Cr Cr Cr Cr Cr Cr Cr Cr Cr Cr Cr Cr Cr Cr Cr Cr Cr", "substrate_atoms": 32, "positions_from_the_learned_potential_A": [[-1.6, 3.97, 7.59], [-1.6, 5.96, 9.25], [0.01, 7.96, 9.77], [-3.2, 5.97, 11.42], [-1.57, 3.96, 14.47], [-1.41, 5.97, 16.06], [-3.16, 4.04, 16.58], [-3.2, 6.06, 18.33], [-1.6, 7.96, 7.59], [-1.6, 9.95, 9.25], [-3.19, 7.96, 9.77], [-3.2, 9.95, 11.42], [-1.55, 7.97, 14.46], [-1.65, 9.96, 16.11], [-3.12, 7.89, 16.52], [-3.17, 9.74, 18.38], [-4.79, 7.96, 7.59], [-4.79, 9.95, 9.25], [-3.19, 11.94, 9.77], [-0.0, 1.98, 11.42], [-4.75, 7.95, 14.48], [-4.61, 9.95, 16.07], [0.03, 0.05, 16.59], [0.0, 2.09, 18.34], [1.6, 3.97, 7.59], [1.6, 5.96, 9.25], [0.01, 3.98, 9.77], [-0.0, 5.97, 11.42], [1.65, 3.98, 14.46], [1.55, 5.97, 16.11], [0.08, 3.91, 16.52], [0.02, 5.76, 18.38], [-5.15, 7.44, 30.81], [2.04, 4.45, 30.81], [-3.95, 10.92, 28.76], [-5.55, 8.93, 28.76], [-5.15, 7.44, 26.72], [2.04, 4.45, 26.72], [-3.95, 10.92, 24.67], [-5.55, 8.93, 24.67], [-5.15, 7.44, 22.62], [2.04, 4.45, 22.62], [-3.95, 10.92, 20.58], [-5.55, 8.93, 20.58], [0.44, 2.46, 30.81], [-1.95, 3.45, 30.81], [-1.55, 1.96, 28.76], [0.05, 3.95, 28.76], [0.44, 2.46, 26.72], [-1.95, 3.45, 26.72], [-1.55, 1.96, 24.67], [0.05, 3.95, 24.67], [0.44, 2.46, 22.62], [-1.95, 3.45, 22.62], [-1.55, 1.96, 20.58], [0.05, 3.95, 20.58], [-0.35, 5.45, 30.81], [-2.75, 6.44, 30.81], [-2.35, 4.95, 28.76], [-0.75, 6.94, 28.76], [-0.35, 5.45, 26.72], [-2.75, 6.44, 26.72], [-2.35, 4.95, 24.67], [-0.75, 6.94, 24.67], [-0.35, 5.45, 22.62], [-2.75, 6.44, 22.62], [-2.35, 4.95, 20.58], [-0.75, 6.94, 20.58], [-1.15, 8.43, 30.81], [-3.55, 9.43, 30.81], [-3.15, 7.94, 28.76], [-4.75, 5.94, 28.76], [-1.15, 8.43, 26.72], [-3.55, 9.43, 26.72], [-3.15, 7.94, 24.67], [-4.75, 5.94, 24.67], [-1.15, 8.43, 22.62], [-3.55, 9.43, 22.62], [-3.15, 7.94, 20.58], [-4.75, 5.94, 20.58]], "relaxed_positions_A": [[-1.6, 3.97, 7.59], [-1.6, 5.96, 9.25], [0.01, 7.96, 9.77], [-3.2, 5.97, 11.42], [-1.68, 3.86, 14.5], [-1.48, 5.83, 16.07], [-3.37, 3.88, 16.53], [-3.38, 5.78, 18.16], [-1.6, 7.96, 7.59], [-1.6, 9.95, 9.25], [-3.19, 7.96, 9.77], [-3.2, 9.95, 11.42], [-1.69, 7.83, 14.4], [-1.89, 9.83, 16.04], [-3.18, 7.75, 16.57], [-3.38, 9.66, 18.55], [-4.79, 7.96, 7.59], [-4.79, 9.95, 9.25], [-3.19, 11.94, 9.77], [-0.0, 1.98, 11.42], [-4.87, 7.84, 14.5], [-4.67, 9.81, 16.07], [-0.17, -0.1, 16.53], [-0.18, 1.8, 18.16], [1.6, 3.97, 7.59], [1.6, 5.96, 9.25], [0.01, 3.98, 9.77], [-0.0, 5.97, 11.42], [1.51, 3.84, 14.41], [1.3, 5.84, 16.04], [0.01, 3.77, 16.57], [-0.18, 5.68, 18.55], [-5.05, 7.54, 30.96], [2.14, 4.55, 30.96], [-3.85, 11.02, 28.92], [-5.45, 9.03, 28.92], [-5.05, 7.54, 26.87], [2.14, 4.55, 26.87], [-3.85, 11.03, 24.78], [-5.45, 9.03, 24.78], [-5.04, 7.55, 22.7], [2.16, 4.58, 22.7], [-3.82, 11.1, 20.72], [-5.41, 9.09, 20.56], [0.54, 2.56, 30.96], [-1.85, 3.55, 30.96], [-1.45, 2.06, 28.92], [0.15, 4.05, 28.92], [0.54, 2.56, 26.87], [-1.85, 3.55, 26.87], [-1.45, 2.06, 24.79], [0.15, 4.05, 24.78], [0.53, 2.56, 22.7], [-1.84, 3.57, 22.7], [-1.46, 2.07, 20.57], [0.14, 4.06, 20.7], [-0.25, 5.55, 30.96], [-2.65, 6.54, 30.96], [-2.25, 5.05, 28.92], [-0.65, 7.04, 28.92], [-0.25, 5.55, 26.87], [-2.65, 6.54, 26.87], [-2.25, 5.05, 24.78], [-0.66, 7.04, 24.78], [-0.25, 5.56, 22.71], [-2.66, 6.55, 22.7], [-2.22, 5.11, 20.56], [-0.63, 7.11, 20.72], [-1.05, 8.53, 30.96], [-3.45, 9.53, 30.96], [-3.05, 8.04, 28.92], [-4.65, 6.04, 28.92], [-1.05, 8.53, 26.87], [-3.45, 9.53, 26.87], [-3.05, 8.04, 24.78], [-4.65, 6.05, 24.79], [-1.04, 8.56, 22.7], [-3.44, 9.54, 22.71], [-3.06, 8.04, 20.7], [-4.66, 6.06, 20.57]], "largest_force_eV_per_A": 0.046}, "run_times": ["structure search with the learned potential PET-MAD and D3 (80 atoms): 139 s on 16 vCPUs (AMD EPYC).", "r²SCAN+rVV10 relaxation of a slab in our DFT code, 3 runs (32 to 80 atoms): 29 to 1,333 s each on 16 vCPUs (AMD EPYC, Intel Xeon).", "r²SCAN+rVV10 single point of a slab in our DFT code (80 atoms): 310 s on 60 vCPUs (Intel Xeon).", "r²SCAN+rVV10 single point of a slab in our DFT code, 2 runs (32 to 48 atoms): 52 to 62 s each on 16 vCPUs (AMD EPYC)."]}